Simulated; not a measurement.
{"formula": "C24H24Cl2CuN8O10", "space_group": "P-1", "property": "band gap", "method": {"name": "HSE06, without phonons or spin–orbit coupling", "program": "dft", "known_error": "In our tests on nine magnetic oxides of copper, HSE06's gap was always wider than the measured one, by 1.4 eV on average."}, "notes": ["The least direct gap is taken within one spin.", "Excitations within a partly filled d shell can absorb light far below this gap.", "Coordinates of k are in the reciprocal axes of the conventional cell.", "The remaining notes are on the crystal's structure and ground state.", "r²SCAN+rVV10 can choose the wrong magnetic order, or give one to a crystal that really has none."], "caution": "The crystal's structure or ground state is in some doubt; see the notes after the results.", "structure": {"cell": {"a": 7.536, "b": 7.578, "c": 12.305, "alpha": 88.35, "beta": 83.86, "gamma": 75.53}, "sites": [["Cu", "1a", 0, 0, 0], ["C", "2i", 0.0131, 0.4073, 0.7748], ["C", "2i", 0.0179, 0.4231, 0.2782], ["C", "2i", 0.0741, 0.5871, 0.6207], ["C", "2i", 0.136, 0.1162, 0.798], ["C", "2i", 0.1958, 0.4298, 0.5717], ["C", "2i", 0.2261, 0.2656, 0.6231], ["C", "2i", 0.2338, 0.9261, 0.7967], ["C", "2i", 0.2645, 0.6612, 0.9002], ["C", "2i", 0.3527, 0.1959, 0.0391], ["C", "2i", 0.3648, 0.8368, 0.715], ["C", "2i", 0.3975, 0.5639, 0.8226], ["C", "2i", 0.4477, 0.6536, 0.729], ["O", "2i", 0.1036, 1.0041, 0.3361], ["O", "2i", 0.2385, 0.0815, 0.0826], ["O", "2i", 0.253, 0.6993, 0.3755], ["O", "2i", 0.3568, 0.942, 0.4423], ["O", "2i", 0.4049, 0.8749, 0.253], ["N", "2i", 0.0188, 0.1822, 0.884], ["N", "2i", 0.0578, 0.6397, 0.1281], ["N", "2i", 0.1365, 0.2556, 0.7252], ["N", "2i", 0.1855, 0.8381, 0.8883], ["H", "2i", 0.0547, 0.7161, 0.5778], ["H", "2i", 0.1094, 0.305, 0.2374], ["H", "2i", 0.2188, 0.5987, 0.9749], ["H", "2i", 0.2663, 0.4393, 0.4914], ["H", "2i", 0.308, 0.3314, 0.0762], ["H", "2i", 0.2928, 0.0117, 0.1439], ["H", "2i", 0.3163, 0.1433, 0.5878], ["H", "2i", 0.3425, 0.2099, 0.9512], ["H", "2i", 0.4038, 0.9068, 0.6423], ["H", "2i", 0.4967, 0.1366, 0.0512], ["H", "2i", 0.4604, 0.4207, 0.8346], ["H", "2i", 0.4495, 0.4203, 0.3326], ["Cl", "2i", 0.2781, 0.88, 0.3529]], "relaxed_in": "r²SCAN+rVV10", "starting_structure": "a measured one from the Crystallography Open Database"}, "values": {"band_gap_eV": 3.28, "gap_type": "between opposite spins", "valence_top_at": "zone-boundary point k = (0, 0.5, 0.5)", "conduction_bottom_at": "zone-boundary point k = (0.5, 0, 0.5)", "least_direct_gap_eV": 3.37, "least_direct_gap_at": "zone-boundary point k = (0.5, 0, 0.5)", "sizes_of_the_largest_moments_within_atomic_spheres_μB": {"Cu": 0.74}}, "ground_state": {"method": "r²SCAN+rVV10", "program": "dft", "energy_above_hull_meV_per_atom": 493, "band_gap_eV": 1.9, "magnetic_order": "ferromagnetic", "kind_of_order_is_decided_in_this_method": false}, "notes_on_the_results": {"notes": ["The valence top is in the minority spin, and the conduction bottom in the other.", "The remaining notes are on the crystal's structure and ground state.", "The magnetic order is undecided, since the lowest states are too close to rank with confidence. The spins lie 7.5 Å or more apart and hardly couple, so they would be paramagnetic at all but the lowest temperatures."]}, "run_times": {"this_property": ["HSE06 single point with band energies (69 atoms, 12 k-points, bands at 6 k-points, spin-polarised): 91 s on 32 vCPUs (Intel Xeon)."]}}